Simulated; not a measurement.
{"formula": "DyPtGe2", "space_group": "Immm", "property": "plasma frequency and Fermi velocity", "method": {"name": "r²SCAN", "program": "Our DFT code and BoltzTraP2 26.3.1", "known_error": "In our tests on 28 metals, its plasma frequencies missed the measured ones by 13% in the median and were mostly too high, most of all in the magnets Fe and FeSn, at 1.7 and 2.6 times the measured."}, "notes": ["BoltzTraP2 interpolated the bands from 793 irreducible k-points. The sums over the Fermi surface are at 300 K, without spin–orbit coupling. The plasma frequency is Drude's, unscreened. All electrons are taken to have one mean free path λ, which isn't calculated. Correlations that make electrons heavier are left out.", "The remaining notes are on the crystal's structure and ground state.", "Dy is calculated as trivalent, with its 4f electrons held in the core, so their moment and levels are left out. Its PAW file is pslibrary's, regenerated with an added f projector that was set by agreement with VASP.", "The ground state's values with spin–orbit coupling are our DFT code's without it, plus the changes that VASP finds in r²SCAN, since our DFT code can't add it with our PAW files that hold 4f electrons in the core."], "values": {"plasma_frequency_eV": 3.43, "rms_fermi_velocity_1e5_m_per_s": 5.66, "resistivity_times_mean_free_path_1e-16_ohm_m2": 25.7, "lowest_plasma_frequency_eV": 2.43, "highest_plasma_frequency_eV": 4.17, "resistivity_times_mean_free_path_along_best_axis_1e-16_ohm_m2": 18.5, "resistivity_times_mean_free_path_along_worst_axis_1e-16_ohm_m2": 44.8}, "structure": {"cell": {"a": 4.311, "b": 8.686, "c": 16.407}, "sites": [["Dy", "4g", 0, 0.2375, 0], ["Dy", "4i", 0, 0, 0.2008], ["Pt", "8l", 0, 0.2476, 0.352], ["Ge", "4i", 0, 0, 0.4275], ["Ge", "4j", 0.5, 0, 0.0738], ["Ge", "8l", 0, 0.3496, 0.2015]], "relaxed_in": "r²SCAN", "starting_structure": "a measured one from the Crystallography Open Database"}, "ground_state": {"method": "r²SCAN", "program": "our DFT code", "energy_above_hull_meV_per_atom": 0, "magnetic_order_without_4f_moments": "none"}, "notes_on_the_results": {"notes": ["The plasma frequency is 4.17 eV along a, 3.47 along c and 2.43 along b, with a root mean square of 3.43. On their own k-mesh, these sums have 0.27 states per eV and atom at the Fermi level.", "The resistivity times λ is 18.5 × 10⁻¹⁶ Ω m² along a, 24.7 along c and 44.8 along b, with a harmonic mean of 25.7."]}, "run_times": {"this_property": ["Our DFT code, r²SCAN single point with band energies, 7 runs (16 atoms, 135 k-points): from 13 s (bands at 60 k-points) to 53 s (bands at 793 k-points) on 16 vCPUs (AMD EPYC), summing to 4.4 min.", "BoltzTraP2, band interpolation and Boltzmann transport, 4 runs (16 atoms, 6 bands): from 5 s (60 irreducible k-points) to 10 s (793 irreducible k-points) on 4 vCPUs (AMD EPYC), summing to 28 s.", "Together these used 73 vCPU-minutes."]}}